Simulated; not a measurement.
{"formula": "Ra2MnB6O12", "space_group": "R-3", "property": "effective masses", "method": {"name": "r²SCAN+U without spin–orbit coupling or phonons, as the bare bands' conductivity masses, averaged over each edge's carriers at 300 K", "program": "The DFT code and BoltzTraP2 26.3.1"}, "notes": ["A carrier's mass is the harmonic mean over directions.", "The distance to the next band is the least at one k-point, among the states within 0.1 eV of the edge.", "A density-of-states mass is that of one band with both spins which would hold as many carriers.", "The moments are held in their order, which a real crystal may have lost at 300 K. Another order, even of nearly the same energy, can halve or double a heavy mass.", "These masses can depend strongly on the U, and with the same U two codes differed by a quarter in one of our tests. Real carriers in such a crystal may hop as small polarons, which are left out.", "Coordinates of k are in the reciprocal axes of the conventional cell.", "The remaining notes are on the crystal's structure and ground state.", "Nearly all the compounds of Ra from which the hull is built are copies of like elements' compounds, so a missing competing phase is likelier than usual.", "In our tests on oxides of divalent Mn or Ni, the gap in r²SCAN with a U was mostly too narrow, by up to 1.8 eV.", "r²SCAN+U can choose the wrong magnetic order, or give one to a crystal that really has none."], "caution": "Some of these results are doubtful; see the notes after them.", "structure": {"cell": {"a": 7.223, "c": 17.085}, "sites": [["Ra", "6c", 0, 0, 0.213], ["Mn", "3a", 0, 0, 0], ["B", "18f", 0.0555, 0.2202, 0.588], ["O", "18f", 0.0121, 0.7664, 0.0813], ["O", "18f", 0.0525, 0.2111, 0.4109]], "relaxed_in": "r²SCAN+U (U = 1.7 eV on Mn)", "starting_structure": "a guess, made by putting other elements into another crystal's structure, with its cell estimated from like compounds, by learned potentials and a fit to DFT's volumes"}, "values": {"electron_mass_mₑ": 0.46, "electron_masses_by_direction_mₑ": {"in the ab plane": 0.54, "along c": 0.37}, "electron_density_of_states_mass_mₑ": 0.3, "effective_density_of_conduction_states_at_300_K_per_cm3": 4.1e+18, "conduction_bottom_at": "Γ", "distance_to_the_next_conduction_band_of_its_spin_eV": 1.2, "distance_to_the_conduction_bottom_of_the_other_spin_eV": 0.1, "hole_mass_mₑ": 6.0, "hole_masses_by_direction_mₑ": {"in the ab plane": 4.5, "along c": 18}, "hole_density_of_states_mass_mₑ": 6.3, "effective_density_of_valence_states_at_300_K_per_cm3": 4e+20, "valence_top_at": "zone-boundary point k = (0, 0.5, 1)", "distance_to_the_next_valence_band_of_its_spin_eV": 0.03, "distance_to_the_valence_top_of_the_other_spin_eV": 1.67}, "ground_state": {"method": "r²SCAN+U", "program": "dft", "energy_above_hull_meV_per_atom": 0, "magnetic_order": "ferromagnetic", "kind_of_order_is_decided_in_this_method": false}, "notes_on_the_results": {"notes": ["The remaining notes are on the crystal's structure and ground state.", "The magnetic order is undecided, since the lowest states are too close to rank with confidence. The spins lie 7.1 Å or more apart and hardly couple, so they would be paramagnetic at all but the lowest temperatures.", "The gap depends on the order: in r²SCAN+U and on the same k-points, another state, with opposed spins and no net moment, has a gap that is 0.11 eV wider."], "on_the_method": {"known_error": "We have no test on magnets or on bands as narrow as its holes', whose masses depend strongly on the functional and the U, and whose real carriers often hop as small polarons."}}, "run_times": {"this_property": ["r²SCAN+U single point with band energies, 6 runs (21 atoms, 6×6×6 k-mesh, spin-polarised): from 23 s (bands at 38 k-points) to 2.3 min (bands at 320 k-points) on 16 vCPUs, summing to 7.3 min.", "BoltzTraP2, band interpolation and Boltzmann transport (21 atoms, 4 bands, 438 irreducible k-points): 14 s on 4 vCPUs (AMD EPYC).", "Together these used 2.0 vCPU-hours."]}}